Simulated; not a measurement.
{"formula": "Cs3CrH6", "space_group": "Fm-3m", "property": "magnetic ordering temperature, exchange couplings and magnons", "method": {"name": "r²SCAN fit to collinear orders' energies, with a classical Monte Carlo", "program": "The DFT code and UppASD 6.0.2", "known_error": "On insulators in our tests, it came within a quarter of the measured ordering temperature for 8 of 17, and was mostly too high."}, "notes": ["The couplings are from the energies of collinear orders, with the relaxed crystal held. 10 runs were made, in cells of up to 40 atoms. The k-meshes have 12 to 36 points.", "The Curie–Weiss temperature is much rougher than an ordering temperature, and can have the wrong sign where couplings compete.", "A coupling's neighbours are the number of such pairs that an atom of its first site has, on average.", "With the same couplings, quantum spins S would have mean-field and Curie–Weiss temperatures (S + 1)/S times as large as these classical ones.", "For Cr, Mn, Fe and Ni, r²SCAN's couplings are about 1.2 to 2.2 times too strong (judging by Alaei et al., arXiv:2504.15764). Classical spins order too low, which partly hides that in the temperature.", "The remaining notes are on the crystal's structure and ground state.", "r²SCAN can choose the wrong magnetic order, or give one to a crystal that really has none."], "caution": "Some of these results are doubtful; see the notes after them.", "structure": {"cell": {"a": 9.239}, "sites": [["Cs", "4a", 0, 0, 0], ["Cs", "8c", 0.25, 0.25, 0.25], ["Cr", "4b", 0.5, 0.5, 0.5], ["H", "24e", 0.3105, 0, 0]], "relaxed_in": "r²SCAN", "starting_structure": "a calculated one from the Alexandria database"}, "values": {"neel_temperature_K": 4.3, "mean_field_temperature_K": 5.8, "curie_weiss_temperature_K": -7.3, "model_keeps_the_order": true, "magnon_bandwidth_meV": 1.1, "mean_spins_with_what_they_induce_μB": {"Cr": 3.0}, "chief_couplings": [{"pair": "Cr–Cr", "distance_Å": 6.53, "neighbours": 12, "spins": "half opposed", "J_meV": -0.03}, {"pair": "Cr–Cr", "distance_Å": 9.24, "neighbours": 6, "spins": "opposed", "J_meV": -0.25}]}, "ground_state": {"method": "r²SCAN", "program": "dft", "energy_above_hull_meV_per_atom": 0, "magnetic_order": "antiferromagnetic"}, "notes_on_the_results": {"notes": ["They are fitted to E = −Σ J e·e over pairs of unit vectors, so a positive J favours parallel spins. There are 2 couplings, out to 9.2 Å, which take in those of longer bonds. The fit misses the energies by 0.00 meV per spin, where those energies span 1.7 meV per spin.", "All of one atom's couplings add up to: Cr +1.51 meV. In such a sum each counts as positive where it favours this order. In the model, parallel spins lie 1.7 meV per spin above this order, with the structure held.", "In the model this order is stable against every small turn, so no spiral, canting or other order lies lower.", "The order's stiffness depends on distant couplings, which stand in for all longer ones, so the Monte Carlo's figure is rough.", "The magnons are from linear spin-wave theory without anisotropy, and long waves travel at 0.91 km/s. But the long waves depend too much on distant couplings for that to be given as a value.", "The remaining notes are on the crystal's structure and ground state.", "Without a U, the gap in r²SCAN of a compound with moments on an open d shell can be several times too narrow."]}, "run_times": {"this_property": ["r²SCAN single point, 4 runs (20 atoms, 36 k-points, spin-polarised): 10 to 13 s each on 4 vCPUs (Intel Xeon), summing to 47 s.", "r²SCAN single point, 6 runs (40 atoms, spin-polarised): from 7 s to 19 s (both of those: 12 k-points) on 16 vCPUs (Intel Xeon), summing to 66 s.", "UppASD, classical Heisenberg Monte Carlo temperature scan with the model's ground state and spin waves (2 spins and 18 couplings per cell, supercells of some thousands of spins): 14 s on 16 vCPUs (Intel Xeon).", "Together these used 24 vCPU-minutes."]}}